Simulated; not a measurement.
{"material": "amorphous Si₅₆Al₃₇Zr₇ oxynitride with 6% N", "nominal_atomic_percent": {"Al": 13.4, "N": 3.83, "O": 59.97, "Si": 20.27, "Zr": 2.53}, "how_its_cells_were_made": "The learned potential PET-MAD-S 1.6 cooled 6 melts of about 100 atoms (starting temperature 3700 to 4300 K) at 82 to 95 K/ps, with its pressure corrected to DFT's, to 45% of their starting temperature, and then to 300 K in a few ps. VASP, in r²SCAN+rVV10 without spin, then relaxed each glass's atoms and volume at 0 K. Springs kept the hot anions from pairing. So fast a quench leaves more disorder than a real glass has, and the composition may really crystallise or unmix.", "cell": "Number 6 of 6. One cell's values scatter about the glass's.", "atoms_in_the_cell": {"Al": 14, "N": 4, "O": 59, "Si": 20, "Zr": 2}, "structure": {"method": "A learned potential's quench, last relaxed in r²SCAN+rVV10 by our DFT code.", "cubic_cell_side_angstrom": 10.688, "positions_angstrom": {"Al": [[1.21, 4.4, 6.09], [2.45, 0.63, 3.24], [1.52, 4.34, 0.3], [0.03, 7.29, 10.01], [9.93, 0.74, 3.3], [1.57, 1.5, 6.48], [9.56, 10.65, 5.96], [7.07, 5.62, 3.13], [9.86, 6.03, 4.59], [1.99, 1.46, 0.13], [10.38, 10.47, 8.55], [6.42, 0.05, 3.65], [4.04, 4.21, 10.15], [3.02, 7.16, 0.81]], "N": [[0.91, 4.53, 2.13], [0.22, 7.36, 3.13], [2.88, 6.43, 2.57], [4.72, 3.37, 5.94]], "O": [[5.68, 6.44, 2.55], [9.32, 4.38, 4.73], [7.63, 10.55, 0.35], [9.84, 6.76, 0.69], [5.06, 0.08, 10.66], [0.57, 5.3, 9.77], [4.9, 7.41, 8.48], [5.02, 0.82, 6.24], [6.58, 9.76, 5.11], [8.85, 4.31, 9.29], [6.27, 1.81, 4.23], [10.09, 10.63, 1.68], [4.64, 3.84, 8.55], [1.25, 2.82, 5.47], [7.66, 2.9, 7.44], [5.16, 10.26, 2.58], [6.75, 4.72, 4.64], [10.57, 4.64, 7.2], [0.96, 1.62, 3.06], [3.67, 1.56, 4.03], [2.65, 4.72, 7.05], [8.47, 8.56, 1.9], [2.81, 2.1, 7.6], [4.62, 4.09, 2.51], [5.68, 4.07, 0.14], [7.28, 4.06, 2.31], [6.81, 5.95, 9.31], [1.89, 9.66, 3.17], [0.06, 0.73, 7.05], [2.18, 0.03, 5.69], [5.99, 5.54, 6.95], [1.43, 8.24, 5.35], [9.76, 6.8, 8.47], [2.97, 0.55, 1.4], [3.06, 5.52, 0.05], [3.37, 9.41, 9.21], [8.65, 6.35, 3.15], [3.69, 8.75, 6.64], [0.63, 2.56, 0.64], [7.44, 7.7, 7.47], [9.17, 1.33, 4.89], [7.65, 0.42, 6.98], [10.6, 9.05, 9.65], [10.26, 9.88, 4.4], [5.73, 9.75, 7.88], [2.81, 3.03, 10.51], [1.39, 9.16, 7.78], [9.47, 2.53, 2.63], [9.17, 0.96, 9.03], [6.76, 1.75, 9.43], [7.99, 0.2, 2.91], [3.92, 8.6, 1.0], [9.47, 9.3, 7.21], [1.4, 0.23, 9.7], [6.18, 1.94, 1.37], [9.37, 7.08, 5.83], [4.36, 5.73, 4.7], [0.99, 5.53, 4.68], [1.75, 7.83, 10.37]], "Si": [[2.19, 9.26, 6.35], [6.2, 10.46, 6.5], [1.37, 5.89, 3.1], [9.04, 7.73, 7.22], [0.32, 2.93, 2.22], [9.49, 7.33, 2.11], [8.59, 10.13, 1.58], [0.8, 8.81, 3.96], [4.38, 8.89, 8.1], [10.09, 5.08, 8.63], [6.42, 0.9, 0.13], [5.9, 3.51, 1.65], [3.61, 3.46, 7.29], [4.82, 1.93, 5.06], [5.42, 4.86, 5.57], [4.33, 5.71, 3.06], [6.28, 6.74, 8.04], [1.73, 9.28, 9.43], [4.27, 10.12, 1.26], [7.93, 1.49, 8.21]], "Zr": [[8.2, 2.98, 4.21], [6.89, 4.03, 8.94]]}}, "density": {"method": "The volume that VASP's r²SCAN+rVV10 gave after the learned potential's quench.", "known_error": "It was 4% from the measured density (root mean square) in 45 oxide glasses and dense films.", "g_per_cm3": 2.89}, "thermal_conductivity": {"method": "Calculated by the harmonic theory of Allen and Feldman, in r²SCAN+rVV10 without spin, by our plane-wave PAW DFT code. That relaxed the cell's atoms again at its volume, to 0.003 eV/Å, and found its force constants by perturbation theory, at 500 eV and Γ. They were interpolated to 4×4×4 wavevectors, with the long-ranged forces of the Born charges. A mode's diffusivity sums its couplings to the others by the heat flux, and we gave that sum's delta function a Gaussian's standard deviation of 1.5 meV, which is four spacings of the lower half of the modes. The modes have Bose–Einstein statistics, and the structure is frozen at every temperature. Anharmonicity, the long free paths of sound waves, any electrons' heat and a film's interfaces are left out.", "known_error": "It usually reads low, and it failed its check on films. For about 55 bulk oxide glasses at room temperature, it gave a median 0.8 of the measured value, and 0.65 to 1.1 for eight in ten. About a quarter of those were measured as diffusivities, which we multiplied by our own heat capacities. For 19 oxide and nitride films the median was 0.8 too, but that range was 0.5 to 1.6, and it predicted the changes between one laboratory's films no better than assuming none. In–Zn and In–Ga–Zn oxides read 0.45 to 0.75, and no oxide of Hf or Zr could be checked. Other temperatures are nearly unchecked, and the cold values can be much lower still, as Si₃N₄'s was at 100 K.", "cautions": ["Some of these results are doubtful; see the notes after them."], "at_300_k_w_per_m_k": 1.02, "along_x_y_and_z_at_300_k_w_per_m_k": [1.04, 1.05, 0.96], "by_temperature_w_per_m_k": {"100 K": 0.45, "150 K": 0.659, "200 K": 0.814, "250 K": 0.929, "300 K": 1.02, "400 K": 1.13, "500 K": 1.21, "600 K": 1.25}, "notes_on_the_results": {"cautions": ["In this cell, some interpolated modes away from Γ are imaginary, and are left out."]}}, "dielectric_response": {"method": "Perturbation theory in r²SCAN+rVV10 by our DFT code, on a shifted 2×2×2 mesh, with the ions' part from the harmonic modes at Γ. One soft mode can dominate that part in a cell.", "known_error": "These weren't themselves checked against measurements. In 356 oxide cells both constants were a median 2% above those of a method in VASP, whose static constant erred by about 25% against measured oxides. That one was 1.6 to 1.8 times too high for five of nine films with much La or Zr, and only 0.4 to 0.6 of the four highest measured constants, those of Nb₂O₅, SrTa₂O₆, LaLuO₃ and a bismuth borate.", "electronic_dielectric_constant": 2.67, "static_dielectric_constant": 6.62, "mean_born_charges_e": {"Al": 2.8, "N": -2.09, "O": -1.76, "Si": 3.2, "Zr": 4.41}}, "run_times": ["r²SCAN+rVV10 relaxation, perturbation theory with a field and Allen–Feldman sums in our DFT code (99 atoms): 383 s on 16 vCPUs (AMD EPYC)."]}